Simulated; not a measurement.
{"formula": "WFeB2", "space_group": "Amm2", "property": "electric field gradients and quadrupole couplings", "method": {"name": "r²SCAN", "program": "dft", "known_error": "In our tests on 74 crystals, none a known magnet or with a U, 83 quadrupole couplings lay typically 10% from the measured ones, but small ones can be far off, and in four salts with nearly degenerate d orbitals Fe's Mössbauer splittings were mostly 1.6 to 3 times too large."}, "notes": ["The gradients are for atoms at rest. Vzz is the tensor's principal value of largest size. A coupling is the size of eQVzz/h, for the isotope's tabulated quadrupole moment Q (Stone, IAEA, INDC(NDS)-0833, 2021). A site's number counts its element's sites in the structure's order.", "Spin–orbit coupling is left out, which can move the gradients at and beside W. In our tests it moved some heavy elements' by next to nothing, and Bi's in Bi₂Se₃ by over half.", "We haven't compared a gradient at W with measurement, so the known error doesn't cover it.", "The gradients are those of the magnetic state, whose order, uneven filling of the orbitals or slight distortion can give a site a gradient or an asymmetry that the structure's symmetry forbids. Where it makes a site's atoms differ, the largest is given. An NQR line leaves out the hyperfine field of that order, which would split it.", "The remaining notes are on the crystal's structure and ground state.", "r²SCAN puts the magnetic metals Cr, Fe and Co too low in energy beside many of their compounds, so one that has been made can seem unstable, most of all where that element is among its competing phases.", "r²SCAN can give a metal moments that are too large, or that the real one lacks, and can choose the wrong order."], "caution": "Some of these results are doubtful; see the notes after them.", "structure": {"cell": {"a": 3.023, "b": 3.099, "c": 8.01}, "sites": [["W", "2a", 0, 0, 0], ["Fe", "2b", 0.5, 0, 0.2874], ["B", "2a", 0, 0, 0.715], ["B", "2b", 0.5, 0, 0.5864]], "relaxed_in": "r²SCAN", "starting_structure": "a calculated one from the Alexandria database"}, "values": {"sites": {"W": {"Vzz_1e21_V_per_m2": -7.67, "asymmetry": 0.18}, "Fe": {"Vzz_1e21_V_per_m2": -1.53, "asymmetry": 0.18}, "B1": {"Vzz_1e21_V_per_m2": -0.46, "asymmetry": 0.81, "Vzz_axis": "along c", "isotope": "11B", "quadrupole_coupling_size_MHz": 0.455, "highest_NQR_line_MHz": 0.251}, "B2": {"Vzz_1e21_V_per_m2": 0.63, "asymmetry": 0.14, "Vzz_axis": "along c", "isotope": "11B", "quadrupole_coupling_size_MHz": 0.62, "highest_NQR_line_MHz": 0.311}}}, "ground_state": {"method": "r²SCAN", "program": "dft", "energy_above_hull_meV_per_atom": 59, "magnetic_order": "ferromagnetic", "kind_of_order_is_decided_in_this_method": false}, "notes_on_the_results": {"notes": ["By Löwdin's projections, B1's p orbital along the axis of Vzz holds 0.96 electrons, and the two across it 0.89 each on average; B2's p orbital along the axis of Vzz holds 0.90 electrons, and the two across it 0.93 each on average. These counts move charge from anions to cations, so they compare only between sites with like neighbours, and to about 0.03 electron. In our tests an imbalance of under 0.2 electron followed the gradient poorly.", "At W and Fe, a coarser mesh of k-points may change the gradient by up to a quarter, or by 0.04 × 10²¹ V/m² where it is small.", "Where the asymmetry is near 1, Vzz's sign and axis say little.", "The remaining notes are on the crystal's structure and ground state.", "The magnetic order is undecided, since the lowest states are too close to rank with confidence."]}, "run_times": {"this_property": ["r²SCAN single point with electric field gradients, 2 runs (4 atoms, spin-polarised): 49 s (10,200 k-points) and 68 s (26,000 k-points) on 16 vCPUs (AMD EPYC).", "r²SCAN single point (4 atoms, 5,400 k-points, spin-polarised): 32 s on 16 vCPUs (AMD EPYC).", "Together these used 40 vCPU-minutes."]}}